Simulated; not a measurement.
{"formula": "RhPdPt2", "space_group": "P4/mmm", "property": "electric field gradients and quadrupole couplings", "method": {"name": "r²SCAN", "program": "our DFT code", "known_error": "These runs use our DFT code's usual PAW data, as the ground state did."}, "notes": ["The gradients are for atoms at rest. Vzz is the tensor's principal value of largest size. A coupling is the size of eQVzz/h, for the isotope's tabulated quadrupole moment Q (Stone, IAEA, INDC(NDS)-0833, 2021).", "Spin–orbit coupling is left out, which can move the gradients at and beside Pt. In our tests it moved some heavy elements' by next to nothing, and Bi's in Bi₂Se₃ by over half.", "We haven't compared a gradient at Pt with measurement, so the known error doesn't cover it.", "The gradients are those of the magnetic state, whose order, uneven filling of the orbitals or slight distortion can give a site a gradient or an asymmetry that the structure's symmetry forbids. Where it makes a site's atoms differ, the largest is given. An NQR line leaves out the hyperfine field of that order, which would split it.", "The remaining notes are on the crystal's structure and ground state.", "The magnetic orders were compared without spin–orbit coupling, which is strong on Rh, and can change which is lowest.", "r²SCAN can give a metal moments that are too large, or that the real one lacks, and can choose the wrong order."], "caution": "Some of these results are doubtful; see the notes after them.", "values": {"sites": {"Rh": {"Vzz_1e21_V_per_m2": 0.38, "asymmetry": 0.0}, "Pd": {"Vzz_1e21_V_per_m2": -0.07, "asymmetry": 0.0, "isotope": "105Pd", "quadrupole_coupling_size_MHz": 1.11, "highest_NQR_line_MHz": 0.333}, "Pt": {"Vzz_1e21_V_per_m2": -1.16, "asymmetry": 0.46, "Vzz_axis": "at right angles to c"}}}, "structure": {"cell": {"a": 3.902, "c": 3.902}, "sites": [["Rh", "1a", 0, 0, 0], ["Pd", "1c", 0.5, 0.5, 0], ["Pt", "2e", 0, 0.5, 0.5]], "relaxed_in": "r²SCAN", "starting_structure": "a calculated one from the Alexandria database"}, "ground_state": {"method": "r²SCAN", "program": "our DFT code", "energy_above_hull_meV_per_atom": 34, "magnetic_order": "ferromagnetic"}, "notes_on_the_results": {"notes": ["At Pt, a coarser mesh of k-points changes the gradient by 5%.", "By Löwdin's projections in our DFT code, Pt's d orbitals hold 8.91 electrons, and dxy + dx²−y² − (dxz + dyz)/2 − dz² is −0.01, with z along the axis of Vzz. These counts move charge from anions to cations, so they compare only between sites with like neighbours, and to about 0.03 electron. A positive imbalance makes Vzz more positive, but uneven p orbitals, which aren't counted, often outweigh it.", "The gradient at Pd and Pt is what is left of large parts that cancel. In our repeats of gradients over 0.3 × 10²¹ V/m² that passed our other checks, our DFT code's and VASP's sizes differed by over a quarter at 3 of 36 sites of Pd.", "At Rh and Pd, a coarser mesh of k-points may change the gradient by up to a quarter, or by 0.04 × 10²¹ V/m² where it is small."]}, "run_times": {"this_property": ["Our DFT code, r²SCAN single point with electric field gradients (4 atoms, 16,000 k-points, spin-polarised): 78 s on 16 vCPUs (Intel Xeon).", "Our DFT code, r²SCAN single point with electric field gradients on a coarser k-mesh as a check (4 atoms, 6,300 k-points, spin-polarised): 97 s on 4 vCPUs (Intel Xeon).", "Our DFT code, r²SCAN single point (4 atoms, 3,456 k-points, spin-polarised): 1.7 min on 4 vCPUs (Intel Xeon).", "Together these used 34 vCPU-minutes."]}}